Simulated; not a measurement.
{"formula": "Ca4YS5", "space_group": "I4/mmm", "property": "surface energy and work function", "of": {"face": "(1 0 1)", "terminations": ["S, with Ca at 0.39 Å, S at 0.79 Å, Ca at 1.19 Å, S at 1.59 Å and Y at 1.97 Å beneath it as cut", "Ca, with S at 0.39 Å, Ca at 0.79 Å, S at 1.19 Å and Y at 1.58 Å beneath it as cut"]}, "method": {"name": "r²SCAN on a slab", "program": "dft", "known_error": "In our r²SCAN tests, work functions were 0.2 eV too low on average and up to 0.7 (37 faces of 16 crystals), and five elements' mean surface energies within 21% of measurement; compounds' are untested."}, "notes": ["The surface stress is rough: in our test on one face of a metal, it went from 0.8 to 1.9 N/m with the mesh and the thickness.", "The cut breaks 15.8 Ca–S (2.82 Å) and 3.5 Y–S (2.82 Å) bonds per nm², for the two new faces together.", "The slab's two sides differ, so its energy and stress are their means, and any pair of numbers is in the order of the terminations.", "The slab is bare and stoichiometric. A learned potential (PET-OMat) chose its cut and starting positions, from which r²SCAN relaxed it, with its middle held. A reconstruction may have been missed, and no other thickness was tried."], "values": {"mean_surface_energy_J_per_m2": 1.1, "work_function_eV": [2.83, 2.89], "mean_tensile_surface_stress_averaged_over_directions_N_per_m": 0.5, "outer_atoms_move_out_from_slab_middle_A": [{"S": -0.12}, {"Ca": -0.16}]}, "structure": {"cell": {"a": 3.989, "c": 28.32}, "sites": [["Ca", "4e", 0, 0, 0.1997], ["Ca", "4e", 0, 0, 0.4003], ["Y", "2a", 0, 0, 0], ["S", "2b", 0, 0, 0.5], ["S", "4e", 0, 0, 0.0981], ["S", "4e", 0, 0, 0.3004]], "relaxed_in": "r²SCAN", "starting_structure": "a calculated one from the Alexandria database", "slab": {"atoms": 30, "thickness_A": 11.8, "surface_cell": {"a": 3.99, "b": 14.44, "gamma": 97.9}}}, "ground_state": {"method": "r²SCAN", "program": "dft", "energy_above_hull_meV_per_atom": 10, "magnetic_order": "none"}, "notes_on_the_results": {"notes": ["Another cut of this face gives 1.14 J/m², as the mean of its two sides.", "Another cut of this face gives 1.11 J/m²."]}, "run_times": {"this_property": ["The learned potential PET-OMat, first guess at the structure, which DFT may not use (10 atoms): 10 s on 4 vCPUs (Intel Xeon).", "The learned potential PET-OMat, screening and relaxations of candidate slabs, 3 runs (at most 112 atoms): from 41 s (1 face) to 3.4 min (14 faces) on 16 vCPUs (AMD EPYC), summing to 5.2 min.", "r²SCAN relaxation in a fixed cell, 5 runs (cell with vacuum): from 6 s (10 atoms, 100 k-points, 4 steps) to 2.5 min (60 atoms, 15 k-points, 5 steps) on 16 vCPUs, summing to 7.0 min.", "r²SCAN single point (10 atoms, 196 k-points, cell with vacuum): 22 s on 4 vCPUs (Intel Xeon).", "r²SCAN single point, 8 runs: from 16 s (10 atoms, 952 k-points) to 4.2 min (60 atoms, 28 k-points, cell with vacuum) on 16 vCPUs, summing to 9.3 min.", "Together these used 5.8 vCPU-hours.", "These runs were for 5 cuts of its faces together."]}}